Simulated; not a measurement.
{"formula": "Ta2PtSe6", "space_group": "C2/m", "property": "band gap", "method": {"name": "HSE06, without phonons or spin–orbit coupling, but for the values that name the coupling", "program": "dft", "known_error": "In our tests HSE06 closed several narrow gaps, of up to 0.3 eV, and an optical one of 0.75 eV. A zero can also be false where the real crystal has a lower symmetry."}, "notes": ["The calculation keeps the crystal's symmetry, so it could miss a gap that needs orbitals or charges to order, or atoms to pair."], "caution": "The crystal's structure or ground state is in some doubt; see the notes after the results.", "structure": {"cell": {"a": 12.626, "b": 3.389, "c": 10.492, "beta": 116.66}, "sites": [["Pt", "2a", 0, 0, 0], ["Ta", "4i", 0.3205, 0, 0.71], ["Se", "4i", 0.0073, 0, 0.2382], ["Se", "4i", 0.2171, 0, 0.1262], ["Se", "4i", 0.3391, 0, 0.4594]], "relaxed_in": "r²SCAN+rVV10", "starting_structure": "a calculated one, made by putting other elements into a structure from the Materials Project or the Crystallography Open Database and relaxing it with the learned potential PET-OMat"}, "values": {"band_gap_eV": 0.0, "band_gap_with_spin_orbit_eV": 0.0}, "ground_state": {"method": "r²SCAN+rVV10", "program": "dft", "energy_above_hull_meV_per_atom": 0, "band_gap_eV": 0.0, "band_gap_with_spin_orbit_eV": 0.0, "magnetic_order": "none"}, "notes_on_the_results": {"notes": ["The valence and conduction bands overlap, by at least 0.55 eV.", "When HSE06 is made self-consistent with spin–orbit coupling, any gap is still under 0.05 eV.", "The remaining notes are on the crystal's structure and ground state.", "The crystal's relaxation moved far from the starting structure."]}, "run_times": {"this_property": ["HSE06 single point with band energies (9 atoms, 108 k-points, bands at 10 k-points): 40 s on 16 vCPUs (AMD EPYC).", "HSE06 single point (9 atoms, 108 k-points): 27 s on 16 vCPUs (AMD EPYC).", "HSE06+SOC single point with band energies (9 atoms, 108 k-points, bands at 3 k-points): 3.4 min on 32 vCPUs (AMD EPYC).", "Together these used 2.1 vCPU-hours."]}}